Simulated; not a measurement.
{"formula": "Cs3Cd2GeCl9", "space_group": "P-3m1", "property": "band gap", "method": {"name": "HSE06, without phonons or spin–orbit coupling, but for the values that name the coupling", "program": "dft", "known_error": "In our tests on 31 oxides and halides of Zn, Cd, Ga, In, Ge, Sn or Sb, HSE06's gap was nearly always narrower than the measured one, by 0.55 eV on average."}, "values": {"band_gap_eV": 2.49, "gap_type": "indirect", "valence_top_at": "H", "conduction_bottom_at": "A", "least_direct_gap_eV": 3.59, "least_direct_gap_at": "M", "band_gap_with_spin_orbit_eV": 2.48}, "structure": {"cell": {"a": 7.394, "c": 9.053}, "sites": [["Cs", "1a", 0, 0, 0], ["Cs", "2d", "1/3", "2/3", 0.333], ["Cd", "2d", "1/3", "2/3", 0.8339], ["Ge", "1b", 0, 0, 0.5], ["Cl", "3e", 0.5, 0, 0], ["Cl", "6i", 0.167, 0.833, 0.667]], "relaxed_in": "r²SCAN+rVV10", "starting_structure": "a calculated one from the Alexandria database"}, "ground_state": {"method": "r²SCAN+rVV10", "program": "dft", "energy_above_hull_meV_per_atom": 8, "band_gap_eV": 1.93, "magnetic_order": "none"}, "notes_on_the_results": {"notes": ["The gap with spin–orbit coupling is HSE06's, less the 0.01 eV that the coupling takes from the gap in r²SCAN on this structure."]}, "run_times": {"this_property": ["HSE06 single point with band energies (15 atoms, 18 k-points, bands at 2 k-points): 13 s on 16 vCPUs (AMD EPYC).", "r²SCAN single point, 2 runs (15 atoms): 5 s (18 k-points) and 13 s (100 k-points) on 4 vCPUs.", "r²SCAN single point with band energies, 2 runs (15 atoms, 18 k-points): 17 s (bands at 11 k-points) and 18 s (bands at 25 k-points) on 4 vCPUs (Intel Xeon).", "r²SCAN+SOC single point with band energies (15 atoms, 18 k-points, with a search for the band edges over many further k-points): 11 s on 16 vCPUs (Intel Xeon).", "Together these used 9.9 vCPU-minutes.", "Of these, the runs added for a study of the band edges with spin–orbit coupling (methods run: r²SCAN, r²SCAN+SOC) used 6.5 vCPU-minutes.", "A calculation may also rest on runs that weren't added for it."]}}